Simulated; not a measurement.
{"formula": "Cs3NdSb2O6", "space_group": "P-3m1", "property": "refractive index and optical absorption", "method": {"name": "r²SCAN by independent particles, moved to HSE06's gap, without excitons, local fields, phonons or spin–orbit coupling", "program": "our DFT code", "known_error": "We have no test with 4f electrons held in the core, and in our tests on 54 other crystals with direct gaps over 1.2 eV, it missed the refractive index measured below the gap by 3% on average."}, "notes": ["If p, d or f levels of Sb form a band edge, spin–orbit coupling mixes them, which can shrink the spread between polarisations. The 4f electrons of Nd are held in the core, so every transition from or to them is missing, and the real crystal can absorb light below these onsets.", "The onsets share the error of HSE06's gap. In our tests on six semiconductors with 4f electrons in the core, HSE06's gap was narrower than the measured one, mostly an edge of absorption, by 0.35 eV on average and by up to 0.6.", "The remaining notes are on the crystal's structure and ground state.", "Nd is calculated as trivalent, with its 4f electrons held in the core, so their moment and levels are left out. Its PAW file is pslibrary's, regenerated with an added f projector that was set by agreement with VASP.", "The gap in r²SCAN is usually too narrow, but the 4f levels that are left out, above all Pr's and Tb's, can really lie inside a wide gap, and make the real one narrower still.", "The ground state's values with spin–orbit coupling are our DFT code's without it, plus the changes that VASP finds in r²SCAN, since our DFT code can't add it with our PAW files that hold 4f electrons in the core."], "caution": "Some of these results are doubtful; see the notes after them.", "structure": {"cell": {"a": 6.358, "c": 7.935}, "sites": [["Cs", "1a", 0, 0, 0], ["Cs", "2d", "1/3", "2/3", 0.3301], ["Nd", "1b", 0, 0, 0.5], ["Sb", "2d", "1/3", "2/3", 0.7875], ["O", "6i", 0.177, 0.823, 0.6739]], "relaxed_in": "r²SCAN", "starting_structure": "a calculated one from the Alexandria database"}, "values": {"refractive_index_at_long_wavelengths": 1.88, "electronic_permittivity": 3.54, "refractive_index_at_589_nm": 1.94, "refractive_index_at_589_nm_by_polarisation": {"across c": 1.96, "along c": 1.88}, "birefringence_at_long_wavelengths": 0.068, "birefringence_at_589_nm": 0.083, "abbe_number": 22, "onset_of_direct_absorption_at_1_per_μm_eV": 3.95, "onset_above_band_gap_eV": 0.01, "onset_of_direct_absorption_at_10_per_μm_eV": 4.29, "direct_absorption_at_589_nm_per_μm": 0, "efficiency_of_an_ideal_solar_cell_0.5_μm_thick_by_direct_absorption_percent": 0.0}, "ground_state": {"method": "r²SCAN", "program": "our DFT code", "energy_above_hull_meV_per_atom": 0, "magnetic_order_without_4f_moments": "none"}, "notes_on_the_results": {"notes": ["Every transition is moved up by 0.67 eV, which makes the least direct gap 3.95 eV, as in HSE06. That is also its band gap, to within 0.02 eV.", "The transition across r²SCAN's least direct gap, at Γ, is allowed: its Kane energy 2|p|²/m is 2.29 eV, as a mean over polarisations (3.4 across c and 0.00 along c). That is summed over the 2 transitions within about 0.03 eV of the lowest.", "Some polarisation reaches 1 per μm at 3.95 eV, and at 4.21 eV all of them do, a spread of 0.26 eV. By axis, it is first reached at 3.95 eV across c and 4.21 eV along c.", "Up to 11 eV, the mean ε₂, smoothed by 0.1 eV, has peaks of 2.8 at 4.5 eV, 2.7 at 5.3 eV, 4.1 at 7.4 eV and 3.4 at 8.0 eV.", "Spin–orbit coupling, which is left out, narrows the least direct gap by an estimated 0.05 eV, and may move the onsets by as much."]}, "run_times": {"this_property": ["Our DFT code, HSE06 single point with band energies (12 atoms, 18 k-points, bands at 4 k-points): 72 s on 16 vCPUs (Intel Xeon).", "Our DFT code, r²SCAN single point with independent-particle optics (12 atoms, 72 k-points, 109 bands, k·p interpolation between the k-points): 66 s on 4 vCPUs (Intel Xeon).", "Our DFT code, r²SCAN single point with independent-particle optics (12 atoms, 72 k-points, 1 k-point for the optics, 29 empty bands): 24 s on 4 vCPUs (Intel Xeon).", "Together these used 25 vCPU-minutes."]}}